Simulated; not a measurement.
{"formula": "Ra(NH3)2(BH4)2", "space_group": "Pnc2", "property": "refractive index and optical absorption", "method": {"name": "r²SCAN+rVV10 by independent particles, moved to HSE06's gap, without excitons, local fields, phonons or spin–orbit coupling", "program": "dft", "known_error": "In our tests on 54 crystals with direct gaps over 1.2 eV, it missed the refractive index measured below the gap by 3% on average, while Abbe numbers were about a quarter too high, and absorption near the edge was often only half the measured."}, "notes": ["Local fields would lower the index and the absorption most for light polarised perpendicular to its layers. In our tests on four layered semiconductors, that index less the one within the layers was 0.2 to 0.6 too high, so a large birefringence may be half the real one, and a small one many times too small or of the wrong sign.", "The onsets share the error of HSE06's gap. In our tests on 19 crystals other than halides to which it gave over 6 eV, HSE06 missed the measured gap, mostly an edge of absorption, by 0.65 eV on average, and was usually too narrow.", "The remaining notes are on the crystal's structure and ground state.", "Nearly all the compounds of Ra from which the hull is built are copies of like elements' compounds, so a missing competing phase is likelier than usual.", "The gap in r²SCAN+rVV10 is typically 20 to 30% too narrow, by our tests."], "caution": "Some of these results are doubtful; see the notes after them.", "values": {"refractive_index_at_long_wavelengths": 1.57, "electronic_permittivity": 2.46, "refractive_index_at_589_nm": 1.58, "birefringence_at_long_wavelengths": 0.0, "birefringence_at_589_nm": 0.001, "abbe_number": 54, "onset_of_direct_absorption_at_1_per_μm_eV": 6.94, "onset_above_band_gap_eV": 0.05, "onset_of_direct_absorption_at_10_per_μm_eV": 7.83, "direct_absorption_at_589_nm_per_μm": 0, "efficiency_of_an_ideal_solar_cell_0.5_μm_thick_by_direct_absorption_percent": 0.0}, "structure": {"cell": {"a": 6.734, "b": 6.73, "c": 8.409}, "sites": [["Ra", "2a", 0, 0, 0.0093], ["B", "4c", 0.2342, 0.2452, 0.2638], ["N", "4c", 0.3162, 0.6933, 0.0126], ["H", "4c", 0.1265, 0.1439, 0.3492], ["H", "4c", 0.1264, 0.1528, 0.6781], ["H", "4c", 0.2683, 0.56, 0.055], ["H", "4c", 0.3391, 0.1459, 0.8435], ["H", "4c", 0.336, 0.1345, 0.1825], ["H", "4c", 0.3732, 0.6639, 0.9031], ["H", "4c", 0.436, 0.7689, 0.5801]], "relaxed_in": "r²SCAN+rVV10", "starting_structure": "a guess, made by putting other elements into another crystal's structure, with its cell estimated from like compounds, by learned potentials and a fit to DFT's volumes"}, "ground_state": {"method": "r²SCAN+rVV10", "program": "dft", "energy_above_hull_meV_per_atom": 5, "magnetic_order": "none"}, "notes_on_the_results": {"notes": ["Every transition is moved up by 1.13 eV, which makes the least direct gap 6.89 eV, as in HSE06. That is also its band gap.", "The transition across r²SCAN+rVV10's least direct gap, at Γ, is allowed: its Kane energy 2|p|²/m is 1.77 eV, as a mean over polarisations (3.0 along a, 2.3 along b and 0.00 along c). That is summed over the 2 transitions within about 0.03 eV of the lowest.", "Some polarisation reaches 1 per μm at 6.91 eV, and at 7.70 eV all of them do, a spread of 0.79 eV. By axis, it is first reached at 6.91 eV along a, 6.92 eV along b and 7.70 eV along c.", "Up to 14 eV, the mean ε₂, smoothed by 0.1 eV, has peaks of 4.2 at 9.2 eV and 3.3 at 10.5 eV.", "Spin–orbit coupling, which is left out, narrows the least direct gap by 0.06 eV, and may move the onsets by as much."]}, "run_times": {"this_property": ["HSE06 single point with band energies (38 atoms, 3×3×3 k-mesh, bands at 7 k-points): 20 s on 16 vCPUs (Intel Xeon).", "r²SCAN+rVV10 single point with independent-particle optics, 2 runs (38 atoms, 54 k-points): 21 s (1 k-point for the optics, 77 empty bands) and 1.8 min (108 empty bands, k·p interpolation between the k-points) on 16 vCPUs.", "Together these used 40 vCPU-minutes."]}}